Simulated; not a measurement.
{"formula": "Sb2TeSe2", "space_group": "R-3m", "property": "Seebeck coefficient against doping and temperature", "of": {"carriers": "electrons"}, "method": {"name": "Boltzmann equation at a constant relaxation time, on HSE06's bands with spin–orbit coupling, as our own script fitted them to its levels and r²SCAN's", "program": "The DFT code and BoltzTraP2 26.3.1", "known_error": "In our tests on 16 doped crystals with gaps under 1 eV in r²SCAN, it missed 66 measured coefficients by 20 μV/K in the median, and nine in ten by under 70. Our checks add no k-points between the lines that a note describes, so a value can occasionally be off by several times what they show, above all where many bands cross near an edge, as in a supercell."}, "notes": ["The undoped values hang on the gap, and the coefficient above all on the assumption that electrons and holes have the same relaxation time. At 300 K they hold only for a perfect crystal, since a real one's defects can outnumber so few carriers.", "Each mass is that of one parabolic band with as many electrons and the same conductivity or Seebeck coefficient. Those are of the electrons alone, and count the undoped crystal's own among them.", "The values without an axis are for grains of all orientations side by side.", "While one sign of carrier conducts, the coefficient depends on how the relaxation time changes with energy, and not on its length. The second set of values has scattering in proportion to the density of states, which in doped crystals missed measurements by more, nearly always falling short, and sometimes had the wrong sign.", "Doping only moves the Fermi level in the static crystal's bands, which is crude at 10²¹ per cm³. Phonon drag and polarons are left out, and whether the crystal can be so doped or so heated isn't calculated.", "The remaining notes are on the crystal's structure and ground state.", "Without spin–orbit coupling, a narrow gap in r²SCAN+rVV10 of a compound of Sb, Te, Hg or Tl can be too wide as well as too narrow.", "With spin–orbit coupling a gap in r²SCAN+rVV10 is usually too narrow, so it needn't be nearer the real one than the gap without."], "caution": "The crystal's structure or ground state is in some doubt; see the notes after the results.", "values": {"net_doping_per_cm3": [1e+18, 1e+19, 1e+20, 1e+21], "seebeck_coefficient_microvolt_per_K": {"300 K": [-340, -188, -85, -58], "600 K": [-469, -308, -148, -87], "900 K": [-134, -337, -210, -111]}, "seebeck_coefficient_with_scattering_by_density_of_states_microvolt_per_K": {"300 K": [-236, -70, -17, -6], "600 K": [-352, -176, -52, -15], "900 K": [-234, -237, -95, -25]}, "seebeck_coefficient_by_axis_microvolt_per_K": {"a": {"300 K": [-337, -184, -83, -55], "600 K": [-468, -303, -144, -83], "900 K": [-167, -338, -204, -106]}, "c": {"300 K": [-385, -238, -99, -72], "600 K": [-477, -351, -178, -106], "900 K": [45, -335, -252, -133]}}, "conductivity_over_relaxation_time_1e18_per_ohm_m_s": {"300 K": [0.17, 1.5, 12, 61], "600 K": [0.13, 1.2, 10, 61], "900 K": [0.47, 1.1, 8.7, 60]}, "conductivity_over_relaxation_time_by_axis_1e18_per_ohm_m_s": {"a": {"300 K": [0.24, 2.1, 16, 74], "600 K": [0.18, 1.7, 13, 75], "900 K": [0.59, 1.4, 11, 74]}, "c": {"300 K": [0.031, 0.33, 3.9, 34], "600 K": [0.038, 0.35, 3.5, 34], "900 K": [0.22, 0.39, 3.3, 34]}}, "undoped_seebeck_coefficient_microvolt_per_K": {"300 K": -272, "600 K": -106, "900 K": -57}, "undoped_seebeck_coefficient_with_scattering_by_density_of_states_microvolt_per_K": {"300 K": -478, "600 K": -298, "900 K": -209}, "undoped_seebeck_coefficient_by_axis_microvolt_per_K": {"a": {"300 K": -337, "600 K": -158, "900 K": -96}, "c": {"300 K": 301, "600 K": 204, "900 K": 134}}, "undoped_conductivity_over_relaxation_time_1e18_per_ohm_m_s": {"300 K": 6e-05, "600 K": 0.037, "900 K": 0.44}, "undoped_conductivity_over_relaxation_time_by_axis_1e18_per_ohm_m_s": {"a": {"300 K": 8.1e-05, "600 K": 0.047, "900 K": 0.55}, "c": {"300 K": 1.8e-05, "600 K": 0.016, "900 K": 0.22}}, "undoped_carriers_of_each_sign_per_cm3": {"300 K": 230000000000000.0, "600 K": 1.8e+17, "900 K": 2.7e+18}, "fermi_level_above_the_conduction_band_bottom_eV": {"300 K": [-0.02, 0.05, 0.17, 0.43], "600 K": [-0.14, -0.01, 0.14, 0.41], "900 K": [-0.2, -0.11, 0.09, 0.39]}, "conductivity_mass_in_electron_masses": {"300 K": [0.17, 0.18, 0.23, 0.47], "600 K": [0.22, 0.23, 0.28, 0.46], "900 K": [0.29, 0.29, 0.33, 0.47]}, "seebeck_mass_in_electron_masses": {"300 K": [0.3, 0.4, 0.64, 2.0], "600 K": [0.51, 0.54, 0.64, 1.5], "900 K": [0.67, 0.68, 0.76, 1.4]}, "highest_power_factor_over_relaxation_time_1e10_W_per_m_K2_s": {"300 K": 21, "600 K": 46, "900 K": 75}, "doping_at_that_power_factor_per_cm3": {"300 K": 1e+21, "600 K": 1e+21, "900 K": 1e+21}, "seebeck_coefficient_at_that_power_factor_microvolt_per_K": {"300 K": -58, "600 K": -87, "900 K": -111}, "with_a_coefficient_of_at_least_100_microvolt_per_K": {"highest_power_factor_over_relaxation_time_1e10_W_per_m_K2_s": {"300 K": 9.5, "600 K": 22}, "doping_at_that_power_factor_per_cm3": {"300 K": 6e+19, "600 K": 1e+20}, "seebeck_coefficient_at_that_power_factor_microvolt_per_K": {"300 K": -109, "600 K": -148}}, "gap_of_these_bands_eV": 0.5}, "structure": {"cell": {"a": 4.117, "c": 29.584}, "sites": [["Sb", "6c", 0, 0, 0.403], ["Te", "3a", 0, 0, 0], ["Se", "6c", 0, 0, 0.2131]], "relaxed_in": "r²SCAN+rVV10", "starting_structure": "a calculated one from the Materials Project"}, "ground_state": {"method": "r²SCAN+rVV10", "program": "dft", "energy_above_hull_meV_per_atom": 47, "magnetic_order": "none"}, "notes_on_the_results": {"notes": ["The bands are r²SCAN's, corrected by a fit to HSE06's own levels at 39 k-points. Near the edges the fit misses a point that is left out of it by about 4 meV, on average.", "The bands have a gap of 0.50 eV, against a gap of 0.35 eV in r²SCAN with spin–orbit coupling.", "Within 0.3 eV of their bottom, the conduction bands have minima at Γ (one valley) and at a point near k = (0, 0.11, 1.08) (6 valleys, 0.13 eV higher). Here k is in the reciprocal axes of the conventional cell. Valleys with a barrier of under 15 meV between them count as one. Where two bands cross, the interpolation can make the crossing look like a valley.", "The sums count the calculated bands' states within 1.2 eV of the band edges, with BoltzTraP2's limit on the Fermi function's argument (fd._FD_XMAX) set to 60. For the second set, our script finds the mean squared velocity at each energy in bins of 0.005 meV, on up to eight randomly shifted k-meshes.", "BoltzTraP2 interpolated the bands from 1,568 k-points that symmetry leaves distinct, and misses further points near the edges by about 1 meV. The crystal's lattice planes lie up to 9.9 Å apart, so each k-point near a band edge was put on a line of 16 across the zone, at right angles to those planes. As a check, the sums were repeated with lines of half as many, and with a Fourier series that is smoother from one line to the next, each time with other random shifts. That changes the given tables of Seebeck coefficients and conductivities by 1% or less, with a coefficient's size taken as at least 86 μV/K and at most 500.", "The undoped crystal's own electrons and holes change the coefficient by 10 μV/K or more up to 10¹⁸ per cm³ at 600 K and up to 10¹⁹ at 900 K, and the second set's often at heavier doping and lower temperature too. Those values hang on the gap, and on giving electrons and holes the same relaxation time.", "The highest power factor is sought among the dopings of 10¹⁷ to 10²¹ per cm³ that give the coefficient the carriers' own sign, and leave the Fermi level within 0.5 eV of the gap. At 300, 600 and 900 K it is still rising at one of those limits. At 300 and 600 K its coefficient is under 100 μV/K in size, so the carriers' own conduction of heat would leave a poor thermoelectric.", "The remaining notes are on the crystal's structure and ground state.", "Another structure of this formula, one from the Materials Project in space group R3m, lies 38 meV per atom below the crystal."]}, "run_times": {"this_property": ["r²SCAN single point, 2 runs (5 atoms): 4 s (100 k-points) and 5 s (338 k-points) on 4 vCPUs (AMD EPYC).", "r²SCAN single point with band energies, 3 runs (5 atoms, 200 k-points): from 6 s (bands at 24 k-points) to 10 s (bands at 104 k-points) on 4 vCPUs (AMD EPYC), summing to 23 s.", "r²SCAN+SOC single point with band energies, 11 runs (5 atoms, 144 k-points): from 8 s (bands at 42 k-points) to 29 s (bands at 161 k-points) on 16 vCPUs, summing to 3.6 min.", "r²SCAN+SOC single point with band energies, 3 runs (5 atoms, 144 k-points): from 8 s (bands at 5 k-points) to 17 s (bands at 8 k-points) on 4 vCPUs, summing to 39 s.", "Gaussian-process model of a hybrid's correction to the bands, 3 runs: 1 to 2 s each on 4 vCPUs (AMD EPYC), summing to 4 s.", "HSE06+SOC single point with band energies, 2 runs (5 atoms, 49 k-points, light settings): 41 s (bands at 13 k-points) and 69 s (bands at 18 k-points) on 16 vCPUs (AMD EPYC).", "BoltzTraP2, band interpolation and Boltzmann transport, 3 runs (5 atoms, 6 bands): from 49 s to 80 s (both of those: 1,568 irreducible k-points) on 4 vCPUs (AMD EPYC), summing to 3.1 min.", "BoltzTraP2, band interpolation and search for valleys (5 atoms, 6 bands, 285 irreducible k-points): 13 s on 4 vCPUs (AMD EPYC).", "Together these used 1.8 vCPU-hours."]}}